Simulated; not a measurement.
{"formula": "Mg2TiO4", "space_group": "Imma", "property": "band gap", "method": {"name": "HSE06, without phonons or spin–orbit coupling, but for the values that name the coupling", "program": "dft"}, "notes": ["HSE06's band edges were sought on its k-mesh, at points where the ground state's bands lie at or near their edges, and where its own levels pointed to a narrower gap. So a place that symmetry doesn't fix is usually taken from those bands, and is only rough.", "Coordinates of k are in the reciprocal axes of the conventional cell."], "caution": "The crystal's structure or ground state is in some doubt; see the notes after the results.", "values": {"band_gap_eV": 4.36, "gap_type": "indirect", "valence_top_at": "near k = (0, 0.4, 0)", "conduction_bottom_at": "Γ", "least_direct_gap_eV": 4.4, "least_direct_gap_at": "Γ", "band_gap_with_spin_orbit_eV": 4.36}, "structure": {"cell": {"a": 5.932, "b": 5.97, "c": 8.461}, "sites": [["Mg", "4c", 0.25, 0.25, 0.25], ["Mg", "4e", 0, 0.25, 0.636], ["Ti", "4a", 0, 0, 0], ["O", "8h", 0, 0.0147, 0.2272], ["O", "8i", 0.2247, 0.25, 0.0021]], "relaxed_in": "r²SCAN", "starting_structure": "a calculated one from the Materials Project"}, "ground_state": {"method": "r²SCAN", "program": "dft", "energy_above_hull_meV_per_atom": 26, "band_gap_eV": 3.13, "magnetic_order": "none"}, "notes_on_the_results": {"notes": ["Spin–orbit coupling doesn't change the gap in r²SCAN on this structure, and so is taken not to change HSE06's.", "The remaining notes are on the crystal's structure and ground state.", "Another structure of this formula, one from the Materials Project in space group P4_122, lies 21 meV per atom below the crystal."], "on_the_method": {"known_error": "In our tests on 35 oxides of early transition metals to which it gave over 4 eV, HSE06's gap was always wider than the measured one, mostly an edge of absorption, by 1.0 eV on average."}}, "run_times": {"this_property": ["HSE06 single point with band energies (14 atoms, 48 k-points, bands at 5 k-points): 17 s on 16 vCPUs (AMD EPYC).", "r²SCAN+SOC single point with band energies (14 atoms, 4×4×4 k-mesh, with a search for the band edges over many further k-points): 7 s on 16 vCPUs (AMD EPYC).", "Together these used 6.4 vCPU-minutes.", "Of these, the runs added for a study of the band edges with spin–orbit coupling (methods run: r²SCAN+SOC) used 1.9 vCPU-minutes.", "A calculation may also rest on runs that weren't added for it."]}}